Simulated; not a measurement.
{"formula": "NbPtB", "space_group": "Cmcm", "property": "surface energy and work function", "of": {"face": "(1 0 0)", "termination": "NbPtB, with NbPtB at 1.73 Å beneath it as cut"}, "method": {"name": "r²SCAN on a slab", "program": "dft", "known_error": "In our r²SCAN tests, work functions were 0.2 eV too low on average and up to 0.7 (37 faces of 16 crystals), and five elements' mean surface energies within 21% of measurement; compounds' are untested."}, "notes": ["The surface stress is rough: in our test on one face of a metal, it went from 0.8 to 1.9 N/m with the mesh and the thickness.", "The cut breaks 27.2 Nb–B (2.43 to 2.48 Å), 18.2 Nb–Pt (2.76 Å), 9.1 Nb–Nb (3.45 Å) and 9.1 Pt–Pt (2.79 Å) bonds per nm², for the two new faces together.", "The slab is bare and stoichiometric. A learned potential (PET-OMat) chose its cut and starting positions, from which r²SCAN relaxed it. A reconstruction may have been missed, and no other thickness was tried.", "The values leave out spin–orbit coupling."], "values": {"surface_energy_J_per_m2": 2.98, "work_function_eV": 4.61, "tensile_surface_stress_averaged_over_directions_N_per_m": 1.5, "outer_atoms_move_out_from_slab_middle_A": {"Nb": -0.19, "Pt": 0.01, "B": -0.16}}, "structure": {"cell": {"a": 3.45, "b": 14.003, "c": 3.147}, "sites": [["Nb", "4c", 0, 0.091, 0.25], ["Pt", "4c", 0, 0.3044, 0.25], ["B", "4c", 0, 0.4688, 0.25]], "relaxed_in": "r²SCAN", "starting_structure": "a calculated one from the Alexandria database", "slab": {"atoms": 36, "thickness_A": 10.3, "surface_cell": {"a": 3.15, "b": 14.0, "gamma": 90.0}}}, "ground_state": {"method": "r²SCAN", "program": "dft", "energy_above_hull_meV_per_atom": 8, "magnetic_order": "none"}, "run_times": {"this_property": ["The learned potential PET-OMat, first guess at the structure, which DFT may not use (6 atoms): 9 s on 4 vCPUs (Intel Xeon).", "The learned potential PET-OMat, screening and relaxations of candidate slabs, 3 runs (at most 112 atoms): from 28 s (1 face) to 2.7 min (14 faces) on 16 vCPUs (AMD EPYC), summing to 3.9 min.", "r²SCAN relaxation in a fixed cell, 4 runs (cell with vacuum): from 8 s (12 atoms, 132 k-points, 5 steps) to 91 s (60 atoms, 36 k-points, 6 steps) on 16 vCPUs (AMD EPYC), summing to 2.5 min.", "r²SCAN single point (12 atoms, 288 k-points, cell with vacuum): 51 s on 4 vCPUs (Intel Xeon).", "r²SCAN single point, 7 runs: from 8 s (6 atoms, 2,736 k-points) to 1.7 min (60 atoms, 72 k-points, cell with vacuum) on 16 vCPUs, summing to 4.3 min.", "Together these used 2.9 vCPU-hours.", "These runs were for 4 cuts of its faces together."]}}